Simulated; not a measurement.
{"reaction": "[AlMe2(NH2)]2 → 2 AlMe2(NH2)", "what": "Splitting the dimer of amidodimethylaluminium, in the gas", "ligands": {"Me": "methyl", "NH2": "amido"}, "about": "Each species is calculated as one uncharged molecule in vacuum, in its lowest form found, whatever its form in a real solid, liquid or vapour. Molecules are chosen to fill series, and some have never been made.", "series": ["Splitting the dimer of MMe2(NH2), in the gas", "Splitting the dimer of Al(NH2)Z2, in the gas", "Splitting the dimer of AlMe2Z, in the gas"], "method": {"program": "The DFT code, in Gaussian basis sets, with all electrons and scalar relativity (X2C).", "structures": "Shapes, conformers and spins were searched with the learned potential OrbMol-v2. The lowest few of each spin were then relaxed in PBE0-D3(BJ), which also gave the harmonic vibrations. That used x2c-TZVPPall on C and H, and the energies' basis on other atoms.", "energies": "Single points on those structures, each with a search for lower electronic states, in x2c-TZVPPall (quadruple zeta from K on) with added diffuse functions, and with no counterpoise correction. Open shells are unrestricted, and so is a singlet where that lowers it. Each species has the spin that is lowest in ωB97M-V, which is the main method. ωB97M(2) is a double hybrid.", "CCSD(T)": "On restricted Hartree–Fock orbitals, in x2c-TZVPPall, plus MP2's change on going to x2c-QZVPPall with added diffuse functions. Hf to Hg instead have cc-pwCVTZ-PP and cc-pwCVQZ-PP, with core potentials. The valence is correlated, with any shells just under it, and the rest is frozen. It isn't extrapolated to a complete basis.", "thermal_terms": "An ideal gas at 1 bar, of rigid rotors with PBE0-D3(BJ)'s unscaled harmonic vibrations. The entropy of modes under about 100 cm⁻¹ is damped by Grimme's formula. Only one conformer counts, so entropies and free energies of floppy molecules are rough. All the methods share these terms, and the spin–orbit shift.", "charges_and_bond_orders": "Intrinsic charges and spin populations come from the DFT code's own form of intrinsic atomic orbitals, and bond orders are Wiberg–Mayer indices in similar orbitals.", "spin_orbit_coupling": "Only degenerate radicals' first-order lowering is counted, from their PBE0 orbitals, or for a free atom from the DFT code's built-in PBE atom."}, "check_against_measurements": "This reaction counts as unchecked, as the check had too few cases like it. On 20 measured enthalpies of splitting dimers (halides of Li, Na, K, Al, Ga, In, Sn and Fe, and Al2Me6), ωB97M-V is off by a mean of 5 kJ/mol (3.1%), and passes the marks that were set beforehand.", "check_of_the_search": "Of 139 random reactions that were searched again, with 2.5 times the effort and other random starts, 0 of 263 species and 2 of 32 saddles came out over 4 kJ/mol lower. The largest fall in a barrier was 41 kJ/mol (13%). The reaction enthalpies moved by a mean of 0.1 kJ/mol (0.04%). That leaves out 1 whose repeat hadn't ended.", "products_less_reactants": {"enthalpy_at_298_K_kJ_per_mol": {"ωB97M-V": 231.3, "PBE0-D3(BJ)": 240.0, "r²SCAN-D4": 238.0, "ωB97M(2)": 231.4, "CCSD(T)": 234.4}, "agreement": "The 5 values agree on its sign. They span 9 kJ/mol, or 4% of ωB97M-V's.", "its_parts_kJ_per_mol": {"ωB97M-V electronic energy": 240.3, "spin–orbit shift": 0.0, "PBE0-D3(BJ) zero-point energy": -13.0, "heating to 298 K": 4.0}, "PBE0-D3(BJ)_entropy_at_298_K_J_per_mol_K": 205, "ωB97M-V_Gibbs_energy_at_1_bar_kJ_per_mol": {"298 K": 170, "500 K": 129, "700 K": 89}, "D3(BJ)_dispersion's_part_of_PBE0's_value_kJ_per_mol": 20.3}, "ceilings_on_the_rate": {"method": "A rough ceiling, as no path was searched: the equilibrium constant, times the rate at which the two products would rejoin if every collision of hard spheres 5 Å across did so, and at most kT/h. A barrier to rejoining, a change of spin or the need to line up makes the real rate lower, perhaps by powers of ten. It's the forward rate alone, in the high-pressure limit, so a small molecule at a reactor's pressure can be far slower, and a surface far faster. The rates aren't checked against measurements, and an error of 10 kJ/mol changes one 8-fold at 300 °C. The methods share their entropies, whose error can be tenfold too, and isn't in the spread.", "200 °C": {"log10_of_the_rate_per_s": {"ωB97M-V": -5.3, "PBE0-D3(BJ)": -6.3, "r²SCAN-D4": -6.1, "ωB97M(2)": -5.4, "CCSD(T)": -5.7}, "spread_across_methods_in_powers_of_ten": 1.0, "in_ωB97M-V": {"set_by": "the products' parting", "ΔH_kJ_per_mol": 230, "log10_of_the_prefactor_of_exp(−ΔH/RT)_per_s": 20.1}}, "300 °C": {"log10_of_the_rate_per_s": {"ωB97M-V": -1.0, "PBE0-D3(BJ)": -1.7, "r²SCAN-D4": -1.6, "ωB97M(2)": -1.0, "CCSD(T)": -1.2}, "spread_across_methods_in_powers_of_ten": 0.8, "in_ωB97M-V": {"set_by": "the products' parting", "ΔH_kJ_per_mol": 229, "log10_of_the_prefactor_of_exp(−ΔH/RT)_per_s": 20.0}}, "400 °C": {"log10_of_the_rate_per_s": {"ωB97M-V": 2.1, "PBE0-D3(BJ)": 1.4, "r²SCAN-D4": 1.6, "ωB97M(2)": 2.1, "CCSD(T)": 1.9}, "spread_across_methods_in_powers_of_ten": 0.7, "in_ωB97M-V": {"set_by": "the products' parting", "ΔH_kJ_per_mol": 228, "log10_of_the_prefactor_of_exp(−ΔH/RT)_per_s": 19.8}}}, "species": [{"species": "[AlMe2(NH2)]2", "name": "amidodimethylaluminium dimer", "formula": "C4H16Al2N2", "spin": "singlet", "starts_relaxed": {"by the learned potential": 64, "by DFT, until clearly higher": 1}, "in_PBE0-D3(BJ)": {"bonds_to_the_centre": [{"ligand": "Me", "count": 4, "distances_Å": {"Al–C": 1.963}, "bond_order": 0.8, "relaxed_force_constant_N_per_m": 223, "ligand's_intrinsic_charge_e": -0.41}, {"ligand": "NH2", "count": 2, "binds": "bridging", "distances_Å": {"Al–N": [1.96, 1.961]}, "sum_of_those_bonds'_orders": 1.03, "ligand's_intrinsic_charge_e": -0.32}], "angles_degrees": {"C–Al–C": [123], "C–Al–N": [110], "N–Al–N": [88]}, "distance_between_the_centres_Å": 2.825, "bond_order_between_the_centres": 0.05, "centre's_charge_e": {"intrinsic": 1.15, "Bader": 2.39}, "dipole_moment_D": 0.02, "highest_filled_level_eV": -7.29, "orbital_gap_eV": 6.76, "zero_point_energy_kJ_per_mol": 520.8, "entropy_at_298_K_J_per_mol_K": 483, "strongest_harmonic_infrared_bands_[cm⁻¹,km/mol]": [[732, 203], [769, 310], [817, 524], [1222, 151], [3099, 162]], "atoms_Å": "Al 0.000 0.000 0.000; C -0.007 1.738 -0.911; H 0.816 1.826 -1.627; H -0.933 1.919 -1.468; H 0.106 2.568 -0.206; C 1.506 -0.646 1.080; H 2.429 -0.708 0.495; H 1.717 0.019 1.924; H 1.327 -1.643 1.498; N -0.591 -1.406 -1.232; H 0.009 -2.221 -1.258; H -0.707 -1.103 -2.191; Al -2.269 -1.664 -0.252; C -2.247 -3.399 0.667; H -3.065 -3.489 1.388; H -1.317 -3.569 1.219; H -2.357 -4.232 -0.034; C -3.782 -1.033 -1.331; H -4.704 -0.973 -0.744; H -3.990 -1.704 -2.170; H -3.610 -0.038 -1.755; N -1.682 -0.252 0.976; H -2.282 0.564 0.997; H -1.570 -0.551 1.937"}}, {"species": "AlMe2(NH2)", "name": "amidodimethylaluminium", "formula": "C2H8AlN", "spin": "singlet", "starts_relaxed": {"by the learned potential": 24, "by DFT, until clearly higher": 1}, "in_PBE0-D3(BJ)": {"bonds_to_the_centre": [{"ligand": "Me", "count": 2, "distances_Å": {"Al–C": 1.953}, "bond_order": 0.82, "relaxed_force_constant_N_per_m": 231, "ligand's_intrinsic_charge_e": -0.39}, {"ligand": "NH2", "count": 1, "distances_Å": {"Al–N": 1.774}, "bond_order": 0.97, "relaxed_force_constant_N_per_m": 379, "ligand's_intrinsic_charge_e": -0.4}], "angles_degrees": {"C–Al–C": [123], "C–Al–N": [118]}, "centre's_charge_e": {"intrinsic": 1.19, "Bader": 2.34}, "dipole_moment_D": 0.49, "highest_filled_level_eV": -7.24, "orbital_gap_eV": 6.79, "zero_point_energy_kJ_per_mol": 253.9, "entropy_at_298_K_J_per_mol_K": 344, "strongest_harmonic_infrared_bands_[cm⁻¹,km/mol]": [[419, 156], [757, 184], [838, 182], [1221, 59], [1567, 54]], "atoms_Å": "Al 0.000 0.000 0.000; C -0.128 -1.938 0.197; H -0.367 -2.213 1.229; H -0.928 -2.350 -0.425; H 0.798 -2.453 -0.071; C -1.532 1.200 0.164; H -1.250 2.255 0.125; H -2.255 1.025 -0.638; H -2.068 1.035 1.103; N 1.590 0.707 -0.344; H 2.445 0.187 -0.453; H 1.775 1.691 -0.452"}}], "notes_on_the_results": {"remarks": ["The dimer is bridged by 2 NH2."]}, "run_times": ["search over shapes, conformers and spins, with the learned potential OrbMol-v2, 2 runs (12 to 24 atoms): 128 to 406 s each on 4 vCPUs (AMD EPYC).", "PBE0-D3(BJ) relaxations and vibrations, in the DFT code (24 atoms): 164 s on 8 vCPUs (AMD EPYC).", "single points in four functionals, with PBE0's charges and bond orders, in the DFT code (24 atoms): 123 s on 8 vCPUs (AMD EPYC).", "PBE0-D3(BJ) relaxations and vibrations, in the DFT code (12 atoms): 25 s on 4 vCPUs (AMD EPYC).", "single points in four functionals, with PBE0's charges and bond orders, in the DFT code (12 atoms): 47 s on 4 vCPUs (AMD EPYC).", "CCSD(T) in a triple-zeta basis, and MP2 in a quadruple-zeta one, in the DFT code (24 atoms): 421 s on 32 vCPUs (AMD EPYC).", "CCSD(T) in a triple-zeta basis, and MP2 in a quadruple-zeta one, in the DFT code (12 atoms): 18 s on 8 vCPUs (AMD EPYC)."]}